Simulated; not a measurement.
{"material": "amorphous SiO₂/largely crystalline HfO₂ with an oxide layer of Ac", "family": "dipole layers between amorphous silica and largely crystalline hafnia", "design": {"dopant": "Ac", "codopant": null, "share": 50}, "added_cations_1e14_per_cm2": {"Ac": 7.26}, "method": "Learned potentials made this structure. NEP89 quenched the two films, and PET-MAD relaxed them, and then, with every mass set to 25 u, melted the middle of the stack at 5000 K, held it at 3200 K for 4.5 ps, cooled it to 1400 K in 9 ps and then to 100 K, and relaxed it. r²SCAN at 500 eV (PAW, Γ point, dipole correction) then relaxed it for up to 12 steps, towards 0.12 eV/Å. Atoms tagged 0 stayed where the potentials put them, and those tagged 2 moved as one body. The undoped stacks' and crystalline oxides' values were calculated beforehand in the DFT code, with the same PAW files. A threshold shift is the vacuum step of a blank, which is the same stack with a layer of HfO₂, less this stack's.", "check_against_measurements": "This method missed its check: for six elements, differences between mean shifts were 0.32 V off, where 0.25 was allowed and predicting no change gives 0.44. That supports a large change's direction, and not its size. The other quantities are unchecked. No measured shift was compared for Ac.", "limits": "There is no silicon channel, gate metal or fixed charge, and the layer was put at the interface by hand. The potentials have no explicit long-range electrostatics. PET-MAD's energies favour large dipoles more than r²SCAN's do, so it probably exaggerates differences between layers. The slab's free faces can set its gap. The melt's height is fixed by an assumed volume for each oxide, which the added thickness mostly repeats.", "note": "This is one small glass. Its step scatters from glass to glass by 0.6 to 1.2 V, depending on the layer, so only the mean of many is a prediction. A state's shares are as the DFT code divides it among the atoms, and another division would give other shares.", "zero_of_the_shifts": "The blank only adds HfO₂ to HfO₂, which should shift nothing, yet its vacuum step lies 0.26 ± 0.05 V from that of the stack with no layer, for an unknown cause. So the zero of these shifts is unsure by about that much, and those from the blank were mostly more negative than the measured ones.", "threshold_shift_of_all_cells_V": {"mean": -0.705, "standard_error": 0.076, "cells": 128, "mean_from_the_stack_with_no_layer": -0.44}, "r2SCAN": {"vacuum_step_hafnia_less_silica_eV": -1.264, "slab_gap_eV": 3.567, "highest_filled_state_shares": {"O": 0.91, "Si": 0.0, "Hf": 0.01, "Ac": 0.08}, "lowest_empty_state_shares": {"O": 0.4, "Si": 0.0, "Hf": 0.6, "Ac": 0.0}, "threshold_shift_V": -0.558, "largest_force_left_eV_per_angstrom": 0.092, "dopants": {"Ac": {"effective_coordination_number": 5.39, "oxygen_bond_angstrom": 2.526, "share_of_its_oxygens_on_Si": 0.29, "share_of_its_oxygens_on_Hf": 0.57}}, "Si_O_Si_bridges": 46, "oxygens_on_one_Si": 5, "O_O_bonds": 0}, "structure_from_the_learned_potentials": {"cell_angstrom": [10.5, 10.5, 30.0], "elements": "O O Si O O O O O O Si Si Si Si O O Si O Si O O O Si Si O O Si O O Si O O O O Si O Si Si O O Si O O O O O O O O Si O O O Si O O O O Si Si Si Si O Si Si O O O O O Si O O Hf O O Hf O Hf Hf O O O Hf Hf O O Hf O Hf O Hf O O O Hf O Hf O O O O O Hf O O O O O O O O O O O O O O O O Hf O O Hf Hf O O O Hf O O Hf Hf O O O Hf O O Hf Hf O Hf Hf Hf Ac O O O O O O O Ac O O O Ac Ac Ac Ac Ac O O Ac", "tags": "11001001010010001110111011101010100111100110100101100101011000010011101021212121212121112222221211111221222211121111211111121122221122221221212211111111111111111111", "positions_angstrom": [[10.066, 2.592, 13.329], [4.421, 8.647, 9.989], [0.344, 5.976, 6.305], [9.718, 9.804, 5.494], [6.152, 3.118, 10.633], [4.152, 6.838, 7.992], [7.251, 0.693, 5.378], [10.186, 4.921, 12.105], [0.529, 8.757, 7.612], [7.025, 10.382, 11.468], [0.458, 9.596, 8.984], [3.5, 6.407, 6.565], [4.75, 3.923, 14.052], [6.832, 5.11, 6.855], [0.654, 3.058, 8.037], [5.507, 4.121, 6.724], [6.952, 10.376, 9.869], [9.39, 8.484, 11.326], [8.953, 6.952, 11.331], [6.113, 8.684, 7.998], [2.33, 2.105, 9.896], [6.01, 4.312, 9.523], [8.592, 5.616, 12.309], [4.323, 5.068, 6.108], [0.259, 8.835, 12.228], [1.582, 9.614, 11.615], [4.447, 4.937, 12.834], [5.189, 3.599, 8.232], [0.817, 2.11, 9.306], [5.562, 2.706, 5.852], [6.84, 6.092, 12.444], [8.28, 10.356, 7.581], [5.974, 2.977, 13.476], [6.818, 10.139, 8.264], [4.544, 0.043, 5.462], [2.469, 1.962, 11.518], [5.33, 5.914, 11.89], [5.615, 9.799, 12.081], [9.645, 9.094, 9.841], [5.759, 1.071, 6.015], [3.595, 9.379, 7.612], [3.514, 3.104, 14.657], [7.458, 5.103, 9.204], [9.48, 6.137, 7.235], [4.671, 7.344, 12.23], [8.721, 3.647, 7.585], [3.735, 7.748, 5.603], [1.663, 9.251, 10.038], [0.486, 8.895, 5.978], [10.307, 2.604, 10.52], [8.819, 6.103, 13.881], [1.92, 6.02, 6.783], [4.563, 8.34, 8.416], [7.359, 1.331, 12.114], [1.916, 9.595, 5.533], [5.179, 5.473, 10.343], [0.292, 7.362, 5.409], [4.449, 8.776, 11.571], [6.855, 2.891, 12.079], [8.717, 0.44, 6.11], [3.476, 9.358, 5.984], [0.119, 4.393, 5.826], [10.071, 3.192, 6.821], [0.099, 3.354, 11.978], [9.642, 1.796, 6.108], [0.574, 0.648, 8.608], [3.031, 9.219, 12.251], [1.381, 0.695, 11.877], [1.735, 3.275, 12.14], [8.234, 5.179, 7.722], [8.244, 9.439, 12.032], [5.866, 0.78, 7.611], [6.735, 5.853, 23.095], [10.331, 9.977, 16.628], [4.986, 6.966, 22.804], [5.71, 9.744, 16.996], [6.733, 4.48, 24.567], [5.173, 4.26, 20.347], [1.487, 3.189, 24.195], [6.724, 5.608, 20.988], [3.237, 4.48, 24.566], [10.037, 7.296, 17.079], [8.486, 8.439, 24.191], [3.321, 1.457, 18.841], [1.488, 9.694, 22.609], [8.885, 8.132, 19.356], [8.442, 4.306, 20.522], [2.276, 2.13, 17.254], [3.234, 5.853, 23.093], [3.235, 9.73, 24.567], [10.236, 0.606, 23.091], [10.236, 4.482, 24.568], [3.236, 2.039, 24.622], [6.736, 7.289, 24.62], [1.693, 9.518, 20.505], [1.487, 4.444, 22.612], [10.274, 6.556, 18.944], [1.922, 10.355, 18.721], [5.04, 8.25, 18.902], [2.027, 2.481, 19.981], [3.029, 6.856, 17.495], [8.484, 4.444, 22.613], [8.486, 3.189, 24.195], [3.405, 8.375, 20.837], [10.236, 2.041, 24.619], [3.235, 7.288, 24.618], [4.986, 1.718, 22.805], [10.236, 7.292, 24.619], [1.319, 7.723, 19.576], [8.404, 5.574, 18.947], [8.298, 0.065, 18.573], [8.484, 9.694, 22.607], [9.957, 3.117, 20.092], [10.285, 10.477, 20.79], [7.896, 4.766, 16.131], [3.343, 0.401, 20.894], [8.485, 6.968, 22.804], [5.177, 5.721, 18.977], [4.436, 3.174, 18.808], [8.788, 8.973, 17.33], [6.775, 8.41, 20.719], [6.714, 0.421, 20.994], [8.332, 9.8, 20.498], [6.735, 0.603, 23.095], [1.606, 10.277, 14.64], [3.194, 5.313, 20.718], [10.235, 9.732, 24.561], [1.487, 8.439, 24.191], [4.985, 9.691, 22.61], [1.487, 1.72, 22.804], [6.816, 7.014, 19.294], [1.262, 4.162, 20.491], [4.987, 4.442, 22.61], [6.736, 2.039, 24.621], [6.736, 9.73, 24.566], [4.986, 8.437, 24.194], [10.208, 5.633, 20.94], [8.485, 1.72, 22.804], [3.235, 0.603, 23.096], [3.446, 6.97, 19.381], [1.485, 6.969, 22.803], [5.066, 9.647, 20.483], [10.235, 5.854, 23.096], [4.987, 3.188, 24.193], [3.777, 0.692, 14.378], [7.55, 9.626, 15.88], [8.018, 3.996, 12.161], [9.312, 2.255, 16.283], [5.007, 0.262, 18.712], [1.509, 5.716, 15.486], [1.096, 5.009, 18.653], [3.857, 1.594, 12.139], [1.742, 8.15, 16.026], [7.008, 7.729, 17.383], [4.327, 9.102, 15.831], [5.249, 4.751, 15.383], [3.026, 4.466, 16.792], [6.977, 2.856, 17.116], [6.846, 6.564, 15.173], [9.873, 0.474, 14.424], [0.052, 1.455, 18.245], [5.58, 1.096, 16.216], [6.898, 3.274, 19.785], [10.066, 4.454, 15.091]]}, "structure_after_r2SCAN": {"cell_angstrom": [10.5, 10.5, 30.0], "elements": "O O Si O O O O O O Si Si Si Si O O Si O Si O O O Si Si O O Si O O Si O O O O Si O Si Si O O Si O O O O O O O O Si O O O Si O O O O Si Si Si Si O Si Si O O O O O Si O O Hf O O Hf O Hf Hf O O O Hf Hf O O Hf O Hf O Hf O O O Hf O Hf O O O O O Hf O O O O O O O O O O O O O O O O Hf O O Hf Hf O O O Hf O O Hf Hf O O O Hf O O Hf Hf O Hf Hf Hf Ac O O O O O O O Ac O O O Ac Ac Ac Ac Ac O O Ac", "tags": "11001001010010001110111011101010100111100110100101100101011000010011101021212121212121112222221211111221222211121111211111121122221122221221212211111111111111111111", "positions_angstrom": [[10.286, 2.522, 13.31], [4.476, 8.611, 9.985], [0.344, 5.976, 6.305], [9.718, 9.804, 5.494], [6.324, 3.072, 10.554], [4.152, 6.838, 7.992], [7.251, 0.693, 5.378], [10.406, 4.868, 12.084], [0.529, 8.757, 7.612], [7.119, 10.299, 11.446], [0.458, 9.596, 8.984], [3.5, 6.407, 6.565], [4.993, 3.786, 13.966], [6.832, 5.11, 6.855], [0.654, 3.058, 8.037], [5.507, 4.121, 6.724], [6.971, 10.326, 9.854], [9.47, 8.4, 11.283], [9.138, 6.846, 11.204], [6.113, 8.684, 7.998], [2.426, 2.037, 9.806], [6.055, 4.285, 9.505], [8.797, 5.532, 12.222], [4.323, 5.068, 6.108], [0.326, 8.803, 12.182], [1.678, 9.548, 11.581], [4.647, 4.891, 12.841], [5.189, 3.599, 8.232], [0.892, 2.093, 9.288], [5.562, 2.706, 5.852], [7.029, 5.954, 12.296], [8.28, 10.356, 7.581], [6.202, 2.876, 13.337], [6.818, 10.139, 8.264], [4.544, 0.043, 5.462], [2.624, 1.877, 11.431], [5.487, 5.849, 11.852], [5.702, 9.765, 12.092], [9.656, 9.081, 9.818], [5.759, 1.071, 6.015], [3.595, 9.379, 7.612], [3.758, 2.926, 14.491], [7.479, 5.125, 9.191], [9.48, 6.137, 7.235], [4.891, 7.302, 12.219], [8.721, 3.647, 7.585], [3.735, 7.748, 5.603], [1.691, 9.212, 9.99], [0.486, 8.895, 5.978], [10.419, 2.57, 10.513], [9.0, 6.089, 13.763], [1.92, 6.02, 6.783], [4.563, 8.34, 8.416], [7.57, 1.247, 11.998], [1.916, 9.595, 5.533], [5.203, 5.414, 10.32], [0.292, 7.362, 5.409], [4.561, 8.712, 11.564], [7.089, 2.814, 11.964], [8.717, 0.44, 6.11], [3.476, 9.358, 5.984], [0.119, 4.393, 5.826], [10.071, 3.192, 6.821], [0.288, 3.29, 11.966], [9.642, 1.796, 6.108], [0.574, 0.648, 8.608], [3.115, 9.084, 12.182], [1.513, 0.632, 11.823], [1.925, 3.207, 12.046], [8.234, 5.179, 7.722], [8.266, 9.269, 11.987], [5.866, 0.78, 7.611], [7.261, 5.474, 22.966], [10.809, 9.692, 16.558], [5.512, 6.588, 22.676], [6.298, 9.598, 16.745], [7.26, 4.101, 24.439], [5.685, 3.897, 20.215], [2.014, 2.811, 24.067], [7.249, 5.268, 20.878], [3.763, 4.102, 24.437], [10.52, 6.959, 16.962], [9.013, 8.061, 24.062], [3.847, 1.088, 18.666], [2.015, 9.316, 22.48], [9.408, 7.772, 19.247], [8.958, 3.977, 20.399], [2.89, 1.677, 17.048], [3.761, 5.474, 22.964], [3.762, 9.351, 24.438], [10.762, 0.228, 22.962], [10.762, 4.104, 24.439], [3.763, 1.661, 24.493], [7.263, 6.911, 24.491], [2.199, 9.173, 20.363], [2.014, 4.065, 22.483], [10.775, 6.226, 18.809], [2.442, 9.983, 18.592], [5.532, 7.809, 18.909], [2.512, 2.13, 19.774], [3.52, 6.553, 17.428], [9.011, 4.066, 22.484], [9.013, 2.81, 24.066], [3.886, 8.034, 20.75], [10.762, 1.662, 24.491], [3.762, 6.91, 24.489], [5.512, 1.339, 22.676], [10.762, 6.914, 24.49], [1.807, 7.372, 19.486], [8.92, 5.208, 18.805], [8.791, -0.296, 18.453], [9.011, 9.315, 22.478], [10.468, 2.753, 20.074], [10.802, 10.131, 20.69], [8.171, 4.728, 16.029], [3.87, 0.06, 20.774], [9.012, 6.59, 22.675], [5.71, 5.331, 18.844], [4.958, 2.801, 18.715], [9.293, 8.635, 17.201], [7.308, 8.066, 20.599], [7.225, 0.062, 20.876], [8.849, 9.455, 20.349], [7.262, 0.225, 22.966], [1.946, 10.045, 14.497], [3.71, 4.941, 20.626], [10.762, 9.354, 24.432], [2.014, 8.061, 24.063], [5.512, 9.312, 22.482], [2.014, 1.342, 22.676], [7.314, 6.679, 19.156], [1.758, 3.786, 20.364], [5.513, 4.063, 22.481], [7.263, 1.661, 24.492], [7.263, 9.352, 24.438], [5.513, 8.058, 24.065], [10.719, 5.292, 20.826], [9.012, 1.342, 22.675], [3.762, 0.225, 22.967], [3.946, 6.61, 19.298], [2.012, 6.591, 22.674], [5.573, 9.28, 20.351], [10.761, 5.476, 22.967], [5.513, 2.81, 24.064], [4.087, 0.536, 14.288], [8.131, 9.33, 15.673], [8.269, 3.897, 12.04], [9.734, 2.134, 16.27], [5.513, -0.149, 18.544], [1.941, 5.547, 15.376], [1.55, 4.629, 18.543], [4.021, 1.459, 11.99], [2.235, 7.944, 15.934], [7.462, 7.537, 17.301], [4.913, 8.828, 15.662], [5.527, 4.533, 15.32], [3.373, 4.177, 16.672], [7.372, 2.8, 17.013], [7.011, 6.496, 15.04], [10.198, 0.333, 14.398], [0.539, 1.154, 18.126], [6.104, 0.894, 16.015], [7.419, 2.934, 19.696], [10.341, 4.466, 15.009]]}, "run_times": ["melt and quench of 2 cells with the learned potential PET-MAD, 64 runs (164 atoms): 2,915 to 5,634 s each on 4 vCPUs (AMD EPYC, Intel Xeon).", "r²SCAN relaxation, 128 runs (164 atoms): 361 to 2,056 s each on 16 vCPUs (AMD EPYC, Intel Xeon).", "HSE06 single point, 4 runs (164 atoms): 862 to 1,192 s each on 16 vCPUs (AMD EPYC)."]}